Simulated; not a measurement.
{"formula": "Zr2Pd4ZnAl", "space_group": "P-3m1", "property": "relaxed structure and formation energy", "method": {"name": "r²SCAN", "program": "dft", "known_error": "On alloys and other crystals with few anions or none in our tests, it missed measured formation enthalpies by 0.05 eV per atom and volumes by 1.5% on average. Its competing phases and elements may have used any of our builds. Put on one zero, their energies agreed within 0.13 meV per atom in nine of ten, but about one magnetic run in fifty ended in another state."}, "notes": ["A learned potential took the relaxation's first steps, and DFT finished it. No distortion of lower symmetry was looked for, except any that an order of spins or orbitals brings, so the crystal may be unstable against one.", "The hull is built from a list of measured and predicted phases of these elements, in the same method. Most of those were relaxed by a learned potential and then loosely by DFT, which in a few left the potential's cell as it was.", "In our tests the cohesive energies of 22 transition metals missed by 0.4 eV per atom on average, and a compound carries its elements' errors in proportion.", "The states at the Fermi level are averaged over about 0.1 eV.", "A label such as Pd1 counts that element's sites, in the structure's order.", "Our list of phases has no other structure of this formula, so none was compared."], "values": {"formation_energy_eV_per_atom": -0.762, "energy_above_hull_meV_per_atom": 15, "cohesive_energy_eV_per_atom": 4.87, "band_gap_eV": 0.0, "states_at_fermi_level_per_eV_per_atom": 0.61, "unenhanced_sommerfeld_coefficient_mJ_per_K2_per_mol_of_atoms": 1.45, "density_g_per_cm3": 8.55, "volume_Å3_per_atom": 17.01, "magnetic_order": "none", "dimensions_of_bonding": 3, "is_polar": false, "nearest_neighbours_Å": {"Pd–Al": 2.58, "Pd–Zn": 2.58, "Zr–Pd": 2.84}, "neighbours": {"Zr": "8 Pd (3 at 2.84, 3 at 2.85 and 2 at 2.89 Å), 3 Zn at 3.27 Å and 3 Al at 3.28 Å", "Pd1": "3 Al at 2.58 Å, 4 Pd (1 at 2.80 and 3 at 2.88 Å) and 4 Zr (3 at 2.85 and 1 at 2.89 Å)", "Pd2": "3 Zn at 2.58 Å, 4 Pd (1 at 2.80 and 3 at 2.89 Å) and 4 Zr (3 at 2.84 and 1 at 2.89 Å)", "Zn": "6 Pd at 2.58 Å and 6 Zr at 3.27 Å", "Al": "6 Pd at 2.58 Å and 6 Zr at 3.28 Å"}, "lowest_mixture_of_other_formulas": [{"formula": "ZrPd2Zn", "space_group": "Pmmn", "share_of_atoms": 0.5, "formation_energy_eV_per_atom": -0.7, "structure_is_from": "OQMD"}, {"formula": "Pd2ZrAl", "space_group": "P6_3/mmc", "share_of_atoms": 0.5, "formation_energy_eV_per_atom": -0.855, "structure_is_from": "OQMD"}], "energy_above_that_mixture_meV_per_atom": 15}, "structure": {"cell": {"a": 4.282, "c": 8.573}, "sites": [["Zr", "2d", "1/3", "2/3", 0.2493], ["Pd", "2d", "1/3", "2/3", 0.586], ["Pd", "2d", "1/3", "2/3", 0.9128], ["Zn", "1a", 0, 0, 0], ["Al", "1b", 0, 0, 0.5]], "relaxed_in": "r²SCAN", "before_relaxation": {"source": "a calculated one from the Open Quantum Materials Database", "space_group": "P-3m1", "cell": {"a": 4.325, "c": 8.622}, "sites": [["Zr", "2d", "1/3", "2/3", 0.2483], ["Pd", "2d", "1/3", "2/3", 0.5858], ["Pd", "2d", "1/3", "2/3", 0.912], ["Zn", "1a", 0, 0, 0], ["Al", "1b", 0, 0, 0.5]]}}, "notes_on_the_results": {"notes": ["The formation energy is relative to ω-Zr (lower in r²SCAN than its usual form), fcc Pd (ferromagnetic in r²SCAN, unlike the real metal; the moments lower that metal by about 10 meV per Pd atom), hcp Zn and fcc Al.", "No lower state came from starting with parallel or opposed spins."]}, "run_times": {"relaxation_and_ground_state": ["The learned potential PET-MAD, first guess at the structure, which DFT may not use (8 atoms): 11 s on 4 vCPUs (AMD EPYC).", "r²SCAN single point, 10 runs: from 8 s (8 atoms, 243 k-points, light settings) to 29 s (16 atoms, 128 k-points, spin-polarised, light settings) on 4 vCPUs (AMD EPYC), summing to 2.6 min.", "r²SCAN single point, 2 runs (16 atoms, 128 k-points, spin-polarised, light settings): 13 to 16 s each on 16 vCPUs (AMD EPYC).", "r²SCAN relaxation (8 atoms, 375 k-points, 5 steps): 8 s on 16 vCPUs (AMD EPYC).", "r²SCAN single point with band energies (8 atoms, 405 k-points, bands at 208 k-points): 8 s on 16 vCPUs (AMD EPYC).", "Together these used 23 vCPU-minutes."]}}